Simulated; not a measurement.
{"formula": "Sr2HoMoO6", "space_group": "P2_1/c", "property": "effective masses", "method": {"name": "r²SCAN+U without spin–orbit coupling or phonons, as the bare bands' conductivity masses, averaged over each edge's carriers at 300 K", "program": "Our DFT code and BoltzTraP2 26.3.1"}, "notes": ["A carrier's mass is the harmonic mean over directions.", "The distance to the next band is the least at one k-point, among the states within 0.1 eV of the edge.", "A density-of-states mass is that of one band with both spins which would hold as many carriers.", "Real 4f levels, which are left out, can lie within the gap, and then take the place of a band edge.", "The moments are held in their order, which a real crystal may have lost at 300 K. Another order, even of nearly the same energy, can halve or double a heavy mass.", "Values are capped at 50 mₑ. A heavier mass is only rough, and the interpolation's noise can make it far too light.", "These masses can depend strongly on the U, and with the same U two codes differed by a quarter in one of our tests. Real carriers in such a crystal may hop as small polarons, which are left out.", "Coordinates of k are in the reciprocal axes of the conventional cell.", "The remaining notes are on the crystal's structure and ground state.", "Ho is calculated as trivalent, with its 4f electrons held in the core, so their moment and levels are left out. Its PAW file is pslibrary's, regenerated with an added f projector that was set by agreement with VASP.", "The gap in r²SCAN+U may be too narrow, but a U on Mo or W can also open a gap in a crystal that is really a metal.", "r²SCAN+U can choose the wrong magnetic order, or give one to a crystal that really has none.", "A U can give moments to a compound with one d electron that really has none, as it does the metal SrVO₃, and VO₂, whose ions really pair."], "caution": "Some of these results are doubtful; see the notes after them.", "values": {"electron_mass_mₑ": 1.2, "electron_masses_by_direction_mₑ": {"along b": 0.7, "along a": 0.91, "normal to the ab plane": "over 50"}, "electron_density_of_states_mass_mₑ": 1.7, "effective_density_of_conduction_states_at_300_K_per_cm3": 5.5e+19, "conduction_bottom_at": "Γ", "distance_to_the_next_conduction_band_of_its_spin_eV": 0.0, "distance_to_the_conduction_bottom_of_the_other_spin_eV": 0.51, "hole_mass_mₑ": 4.9, "hole_masses_by_direction_mₑ": {"at 16° from the normal to the ab plane": 2.9, "along b": 6.6, "at 16° from a": 8.4}, "hole_density_of_states_mass_mₑ": 4.4, "effective_density_of_valence_states_at_300_K_per_cm3": 2.3e+20, "valence_top_at": "zone-boundary point k = (0.5, 0, −1)", "distance_to_the_next_valence_band_of_its_spin_eV": 0.0, "distance_to_the_valence_top_of_the_other_spin_eV": 1.82}, "structure": {"cell": {"a": 5.764, "b": 5.803, "c": 10.098, "beta": 125.07}, "sites": [["Sr", "4e", 0.2524, 0.0351, 0.7476], ["Ho", "2a", 0, 0, 0], ["Mo", "2d", 0.5, 0, 0.5], ["O", "4e", 0.1906, 0.0194, 0.262], ["O", "4e", 0.2578, 0.6962, 0.0379], ["O", "4e", 0.3502, 0.2297, 0.0373]], "relaxed_in": "r²SCAN+U (U = 2.7 eV on Mo)", "starting_structure": "a calculated one from the Open Quantum Materials Database"}, "ground_state": {"method": "r²SCAN+U", "program": "our DFT code", "energy_above_hull_meV_per_atom": 0, "magnetic_order_without_4f_moments": "ferromagnetic"}, "notes_on_the_results": {"notes": ["Electrons, whose edge lies at Γ: 0.70 mₑ along b, 0.91 along a and 78 normal to the ab plane, with a harmonic mean of 1.18. Their density-of-states mass, that of one band with both spins which would hold as many carriers as all their valleys do, is 1.68 mₑ. At the edge's own wavevector, the next band of its spin lies 0.03 eV higher. Among the states within 0.1 eV of the edge, that vertical distance falls to zero. The other spin's edge lies about 0.51 eV higher."], "on_the_method": {"known_error": "We have no test on magnets or on bands as narrow as its holes', whose masses depend strongly on the functional and the U, and whose real carriers often hop as small polarons."}}, "run_times": {"this_property": ["Our DFT code, r²SCAN+U single point with band energies, 6 runs (20 atoms, 192 k-points, spin-polarised): from 25 s (bands at 19 k-points) to 77 s (bands at 320 k-points) on 16 vCPUs (AMD EPYC), summing to 5.7 min.", "BoltzTraP2, band interpolation and Boltzmann transport (20 atoms, 6 bands, 595 irreducible k-points): 31 s on 4 vCPUs (AMD EPYC).", "Together these used 93 vCPU-minutes."]}}